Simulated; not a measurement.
{"property": "how strain changes a hop's barrier", "host": "rutile GeO2", "formula": "GeO2", "defect": "Sn on a site of Ge paired with a vacancy of Ge", "symbol": "Sn_Ge–v_Ge", "method": "Plane-wave PAW DFT, in a supercell of 144 sites with one k-point away from Γ, Gaussian smearing of 0.01 eV and no symmetry, at 0 K and without vibrations, dispersion or spin–orbit coupling. The starts are the lowest form and the highest saddle of the lowest path for long-range travel that a search with elastic bands had found in r²SCAN, without strain and with an older build. That path keeps the vacancy within 5.2 Å of the guest. r²SCAN relaxed the atoms to 0.005 eV/Å without strain, and to 0.01 at each strain of the series. The saddle, to twice those forces, came from a minimum-mode search that tested its curvature and order once but not its ends, and was mostly followed by relaxations across that mode and our own Newton steps along it. HSE06 and PBEsol each moved the atoms again, without strain. Each method has its own lattice and elastic constants, and its cutoff's middle is 570 eV in r²SCAN, 510 eV in HSE06 and 510 eV in PBEsol. Each relaxed cell was searched for lower electronic states. A strained one starts from the unstrained structure and magnetic order, so another form may come lower under strain. Dipoles come from the stress less the perfect supercell's, averaged over the defect's own symmetry. Charged formation energies have Kumagai and Oba's correction, with r²SCAN's static permittivity and its slope in the strain. Their dipoles take the band edge's own slope, in place of the program's estimated offset. A barrier is a plain difference of energies.", "known_error": "This kind missed its check against measurements. The main methods missed five measured migration volumes, all small, by 93% of their mean size on average. Only one was in a host with a gap, germanium, where r²SCAN has the right sign but over twice the size. No saddle's anisotropy was checked. A migration volume can depend on the supercell's size, mostly in oxides and Ge. In r²SCAN a larger supercell changed 13 of 77 migration volumes by over 10% and 0.5 Å³, with a median of 19% among those. Ten of them were among the 32 in oxides, and two among the five in Ge.", "definitions": "Strain and stress are positive in tension. The conventional cell's a lies along x and its b in the plane of x and y, and tensors are listed as xx, yy, zz, yz, xz and xy. The elastic dipole is minus the formation energy's slope in the strain, with the atoms' chemical potentials fixed. The relaxation volume is that energy's slope in the pressure, where 1 Å³ is 6.24 meV/GPa. It's the crystal's change of volume at a fixed number of sites. An atom's listed neighbours are only its nearest, and may leave out bonds that are over about a tenth longer. So these volumes and the series leave out the new site that a vacancy's atom may take elsewhere, which its formation volume and enthalpy would include. A charged defect's values depend on where its electrons go, and have the Fermi level tied to the valence band's top unless they name the conduction band. Where a strain splits either edge, dipoles and slopes take its mean. The barrier is the saddle's energy over the lowest form's, which needn't lie beside it, and leaves out the defect's formation. The migration dipole is the saddle's less the mean over the lowest form's orientations, and a positive migration volume means that pressure raises the barrier. Under biaxial strain the crystal is a film on the named plane with a free face, and under uniaxial stress a bar along the named direction with free sides, both by linear elasticity. Slopes are for the printed orientation under each equivalent plane or direction. The series takes at each sign the one that lowers the energy most, as if the defect could turn, and does so for the form and the saddle separately, so it gives the easiest copy of this hop, which needn't be enough for long-range travel. The barrier's slopes hold only while a strain splits the lowest form's orientations by less than kT.", "notes": ["Another form lay within 0.15 eV of the lowest, and could fall below it under strain.", "Another path's top lay within 0.15 eV of this saddle, and could come lower under strain.", "This charge needn't be the stable one at a given Fermi level.", "Without strain, one such path runs only along one line, or any equivalent one, and the search found none as low that spreads further."], "host_crystal": {"space_group": "P4_2/mnm", "a_b_c_Å": {"r²SCAN": [4.412, 4.412, 2.87], "HSE06": [4.408, 4.408, 2.861], "PBEsol": [4.428, 4.428, 2.884]}, "volume_per_atom_Å3": {"r²SCAN": 9.31, "HSE06": 9.27, "PBEsol": 9.42}, "bulk_modulus_GPa": {"r²SCAN": 241, "HSE06": 244, "PBEsol": 220}, "elastic_constants_in_r²SCAN_GPa": {"C11": 324, "C12": 181, "C13": 177, "C33": 581, "C44": 157, "C66": 259}, "band_gap_eV": {"r²SCAN": 2.5, "HSE06": 3.85, "PBEsol": 1.58}, "gap_under_pressure_meV_per_GPa": {"r²SCAN": 51.4, "HSE06": 52.8, "PBEsol": 51.4}}, "lowest_form": {"charge": -4, "net_spin_μB": 0, "structure_in_r²SCAN": {"point_group_within_0.1_Å": "mm2", "in_words": "One Sn has 6 O at 1.91 to 2.12 Å, and lies 0.24 Å from a site of Ge, which in the perfect crystal has 6 neighbours at a mean 1.89 Å. A site of Ge, which in the perfect crystal has 6 neighbours at a mean 1.89 Å, is empty, with 6 O at 1.94 to 2.01 Å from its middle.", "nearest_atoms_Å": ["Sn 0.00 0.00 -1.32", "O -0.99 0.99 -0.03", "O 0.99 -0.99 -0.03", "O 0.92 -0.92 2.83", "O -0.92 0.92 2.83", "O -1.42 -1.42 1.30", "O 1.42 1.42 1.30", "O -1.43 -1.43 -1.53", "O 1.43 1.43 -1.53", "O -0.88 0.88 -3.03", "O 0.88 -0.88 -3.03"]}, "Bader_charges_and_volumes_in_r²SCAN": "Sn +2.66 e and 9.2 Å³; the perfect host's Ge +2.61 e and 5.9 Å³; the perfect host's O -1.31 e and 11.0 Å³", "elastic_dipole_eV": {"r²SCAN": [29.6, 29.6, 20.9, 0.0, 0.0, 3.4], "HSE06": [30.4, 30.4, 21.7, 0.0, 0.0, 3.2], "PBEsol": [27.1, 27.1, 19.2, 0.0, 0.0, 3.8]}, "relaxation_volume_Å3": {"r²SCAN": 18.8, "HSE06": 19.1, "PBEsol": 18.9}, "relaxation_volume_with_the_Fermi_level_at_the_conduction_band_Å3": {"r²SCAN": -14.1, "HSE06": -14.7, "PBEsol": -14.1}}, "saddle": {"charge": -4, "net_spin_μB": 0, "structure_in_r²SCAN": {"point_group_within_0.1_Å": "1", "in_words": "One Sn lies between the sites, with 2 O at 1.81 to 1.90 Å and 1 O at 2.22 Å. One O has 1 Ge at 1.74 Å and 1 Sn at 1.81 Å, and lies 0.67 Å from a site of O, which in the perfect crystal has 3 neighbours at a mean 1.89 Å. A site of Ge, which in the perfect crystal has 6 neighbours at a mean 1.89 Å, is empty, with 6 O at 1.93 to 2.14 Å from its middle. A site of Ge, which in the perfect crystal has 6 neighbours at a mean 1.89 Å, is empty, with 4 O at 1.85 to 2.00 Å and 2 O at 2.19 to 2.21 Å from its middle. The host's other largest moves are O by 0.40 Å.", "nearest_atoms_Å": ["O -0.77 -0.04 -0.76", "Sn 0.79 0.11 0.14", "Ge -1.34 1.19 -1.84", "O 0.30 -1.91 1.07", "O 1.90 -0.17 -1.77", "O 2.26 -0.31 1.27", "O -1.97 1.96 2.51", "O 0.39 2.31 0.95", "O 0.26 -2.11 -1.92", "O -0.07 0.15 2.46", "O 2.53 -2.52 -0.37", "O -2.56 -0.33 1.04", "O -2.05 2.07 -0.51"]}, "Bader_charges_and_volumes_in_r²SCAN": "Sn +2.53 e and 10.4 Å³; O -1.19 e and 10.7 Å³", "elastic_dipole_eV": {"r²SCAN": [37.9, 21.8, 21.7, -4.8, 14.8, -2.7], "HSE06": [38.9, 22.8, 22.6, -4.8, 14.8, -2.6], "PBEsol": [34.4, 20.1, 19.4, -4.3, 13.2, -2.4]}, "relaxation_volume_Å3": {"r²SCAN": 19.0, "HSE06": 19.5, "PBEsol": 19.0}, "relaxation_volume_with_the_Fermi_level_at_the_conduction_band_Å3": {"r²SCAN": -13.9, "HSE06": -14.3, "PBEsol": -14.0}}, "hop": {"largest_moves_between_its_ends": "Sn by (2.0, -2.0, -1.4) Å", "barrier_eV": {"r²SCAN": 2.98, "HSE06": 3.06, "PBEsol": 2.64}, "migration_dipole_eV": {"r²SCAN": [8.3, -7.7, 0.9, -4.8, 14.8, -2.7], "HSE06": [8.6, -7.5, 0.9, -4.8, 14.8, -2.6], "PBEsol": [7.3, -7.0, 0.2, -4.3, 13.2, -2.4]}, "migration_volume_Å3": {"r²SCAN": 0.3, "HSE06": 0.4, "PBEsol": 0.1}, "slopes_of_the_barrier": {"meV_per_%_of_biaxial_strain": {"(0 0 1)": {"r²SCAN": -1, "HSE06": -6, "PBEsol": -2}}, "meV_per_%_of_strain_under_uniaxial_stress": {"[1 0 0]": {"r²SCAN": -118, "HSE06": -119, "PBEsol": -108}, "[0 1 0]": {"r²SCAN": 118, "HSE06": 115, "PBEsol": 107}}}, "classical_rates_with_an_assumed_prefactor_of_1e13_per_s": {"at_400_°C": {"log10_of_hops_per_s": {"r²SCAN": -9.3, "HSE06": -9.9, "PBEsol": -6.7}, "factor_at_1_GPa_of_pressure": {"r²SCAN": 0.97, "HSE06": 0.96, "PBEsol": 0.99}, "range_of_the_methods_in_decades": 3.1}}}, "agreement_of_the_methods": "Each of the defect's volumes and slopes has 3 methods. Of the 6 that aren't close to zero, they agree on every sign, and their range is a median 4% of the largest size.", "series_in_r²SCAN": {"hydrostatic_pressure": {"volume_change_%": [-1.5, 0.0, 1.5], "pressure_GPa": [3.79, 0.0, -3.44], "lowest_form": {"mean_distance_from_Sn_to_its_6_nearest_O_Å": [2.01, 2.019, 2.028], "mean_distance_from_an_empty_site_of_Ge_to_its_neighbours_Å": [1.96, 1.981, 2.002]}, "saddle": {"mean_distance_from_Sn_to_its_2_nearest_O_Å": [1.851, 1.855, 1.86], "mean_distance_from_an_empty_site_of_Ge_to_its_neighbours_less_any_that_has_left_its_site_Å": [1.998, 2.013, 2.027]}, "barrier_eV": [2.984, 2.985, 2.971]}, "biaxial_strain_on_(0 0 1)": {"strain_%": [-2.0, -1.0, 0.0, 1.0, 2.0], "stress_GPa": [-8.91, -4.21, 0.0, 3.72, 6.98], "volume_change_per_unit_strain": 1.39, "lowest_form": {"mean_distance_from_Sn_to_its_6_nearest_O_Å": [2.001, 2.01, 2.019, 2.028, 2.037], "mean_distance_from_an_empty_site_of_Ge_to_its_neighbours_Å": [1.943, 1.963, 1.981, 1.998, 2.014]}, "saddle": {"mean_distance_from_Sn_to_its_2_nearest_O_Å": [1.849, 1.852, 1.855, 1.861, 1.867], "mean_distance_from_an_empty_site_of_Ge_to_its_neighbours_less_any_that_has_left_its_site_Å": [1.994, 2.003, 2.013, 2.021, 2.029]}, "barrier_eV": [2.918, 2.968, 2.985, 2.964, 2.894]}, "uniaxial_stress_along_[1 0 0]_unless_another_is_named": {"strain_%": [-1.0, 0.0, 1.0], "stress_GPa": [-2.09, 0.0, 2.06], "volume_change_per_unit_strain": 0.37, "lowest_form": {"mean_distance_from_Sn_to_its_6_nearest_O_Å": [2.017, 2.019, 2.022], "mean_distance_from_an_empty_site_of_Ge_to_its_neighbours_Å": [1.977, 1.981, 1.986]}, "saddle": {"direction": ["[0 1 0]", null, "[1 0 0]"], "mean_distance_from_Sn_to_its_2_nearest_O_Å": [1.857, 1.855, 1.859], "mean_distance_from_an_empty_site_of_Ge_to_its_neighbours_less_any_that_has_left_its_site_Å": [2.011, 2.013, 2.016]}, "barrier_eV": [2.867, 2.985, 2.87]}}, "run_times": ["r²SCAN relaxation and search for lower states of the perfect supercell, in the DFT code (144 atoms): 155 s on 8 vCPUs (Intel Xeon).", "r²SCAN relaxation and search for lower states, in the DFT code (143 atoms): 155 s on 8 vCPUs (Intel Xeon).", "r²SCAN relaxations and searches for lower states under strain of the perfect supercell, in the DFT code, 4 runs (144 atoms): 183 to 333 s each on 8 vCPUs (AMD EPYC).", "r²SCAN relaxations and searches for lower states under strain, in the DFT code (143 atoms): 1,078 s on 8 vCPUs (Intel Xeon).", "r²SCAN saddle search and search for lower states, in the DFT code (143 atoms): 463 s on 8 vCPUs (AMD EPYC).", "r²SCAN saddle searches and searches for lower states under strain, in the DFT code (143 atoms): 3,478 s on 8 vCPUs (Intel Xeon).", "HSE06 relaxation and search for lower states of the perfect supercell, in the DFT code (144 atoms): 21 s on one H200.", "HSE06 relaxation and search for lower states, in the DFT code (143 atoms): 26 s on one H100.", "HSE06 saddle search and search for lower states, in the DFT code (143 atoms): 26 s on one H100.", "PBEsol relaxation and search for lower states of the perfect supercell, in the DFT code (144 atoms): 51 s on 8 vCPUs (AMD EPYC).", "PBEsol relaxation and search for lower states, in the DFT code (143 atoms): 90 s on 8 vCPUs (Intel Xeon).", "PBEsol saddle search and search for lower states, in the DFT code (143 atoms): 111 s on 8 vCPUs (Intel Xeon)."]}